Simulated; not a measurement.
{"series": "Crystals in I4/mmm with 2 P, 2 Rh and 1 X in the primitive cell: Hall coefficients", "what_changes": "the element X, and at times its site or the structure's type", "about": "These values are gathered from the members' own records, and the series may have further members that aren't given here. A pair of members is compared in the methods that have both. The methods disagree on it if two put it in opposite orders, each by more than any stated margin, and it's otherwise too close to tell if one is within that margin. Signs are counted likewise. A percentage is null where the mean size is within the margin. Agreement between methods doesn't show that they're right.", "quantities": [{"quantity": "the mean weak-field Hall coefficient at 295 K, for equal mean free paths, in 1e-10 m³/C", "methods_and_checks": ["Plane-wave PAW DFT, on perfect crystals at zero pressure, some of which may really be disordered, or stable only at another pressure or temperature. The main method is r²SCAN. Every method takes the main one's 0 K lattice. The transport is semiclassical, and the scattering isn't calculated: all states are assumed to have equal paths. The mean is a third of the Hall tensor's trace, and is negative for electrons. Our Hall coefficients missed their lab check, which was fixed beforehand for equal paths. In 15 nonmagnetic compounds at room temperature, two of them silicides and none an aluminide, the main method's differed from the measured ones by a median 59%, with one sign wrong, and 5 of 14 elements' signs were wrong too. For equal times the compounds' differed by 57%, with no sign wrong. With the phonons' own scattering they differed by 39%, with no sign wrong, in the 14 that gave a value. Most of the measurements are of films or were read off figures, and three doubtful ones were left out. Other studies of three of our worst misses, which we looked for only afterwards, differ from those used by up to tenfold and lie nearer to ours, so these figures may overstate our errors up to twofold."], "members": [{"member": "KRh2P2 (I4/mmm)", "note": "In HSE06 the program warned of a possible lower state, with a gap or unpaired spins, though true metals can get that warning too. None was searched for. For a field along at least one axis, the Hall coefficient's sign depends on the scattering. In r²SCAN its ρλ differs 19-fold between directions, so a polycrystal's Hall coefficient can lie far from this mean. In LAK and r²SCAN with spin–orbit coupling it conducts so poorly in some direction that the Hall components with the current or the Hall voltage along it, and so their mean, may be numerically unsure.", "r²SCAN": -5.63, "PBEsol": -7.28, "LAK": -4.58, "HSE06": -6.05, "r²SCAN with spin–orbit coupling": -5.02}, {"member": "CaRh2P2 (I4/mmm)", "note": "In HSE06 the program warned of a possible lower state, with a gap or unpaired spins, though true metals can get that warning too. None was searched for. In r²SCAN its bands' parts of the mean Hall coefficient for equal paths nearly cancel, so unequal scattering could change even its sign. In r²SCAN its ρλ differs 2.2-fold between directions, so a polycrystal's Hall coefficient can lie far from this mean. In PBEsol and HSE06 the Hall tensor's terms change sharply with energy, which our row of energies may not resolve, so at 295 K it may be 10% off or more.", "r²SCAN": 1.45, "PBEsol": 1.37, "LAK": 1.76, "HSE06": 0.911, "r²SCAN with spin–orbit coupling": 0.779}, {"member": "SrRh2P2 (I4/mmm)", "note": "In HSE06 the program warned of a possible lower state, with a gap or unpaired spins, though true metals can get that warning too. None was searched for. The mean Hall coefficient's sign depends on the scattering: r²SCAN's for equal paths is the opposite of that for equal times, and so may be wrong.", "r²SCAN": -0.898, "PBEsol": -0.831, "LAK": -1.12, "HSE06": -0.435, "r²SCAN with spin–orbit coupling": -0.761}, {"member": "BaRh2P2 (I4/mmm)", "note": "In HSE06 the program warned of a possible lower state, with a gap or unpaired spins, though true metals can get that warning too. None was searched for. For a field along at least one axis, the Hall coefficient's sign depends on the scattering.", "r²SCAN": -1.21, "PBEsol": -1.06, "LAK": -1.47, "HSE06": -0.606, "r²SCAN with spin–orbit coupling": -1.11}], "agreement": {"margin": 0.05, "all methods": {"on_each_member's_sign": {"agree": 4, "disagree": 0}, "on_each_pair's_order": {"agree": 6, "disagree": 0}}, "PBEsol against r²SCAN": {"on_each_member's_sign": {"agree": 4, "disagree": 0}, "on_each_pair's_order": {"agree": 6, "disagree": 0}, "mean_difference": -0.378, "mean_absolute_difference_as_percent_of_the_mean_size": 21.2, "mean_absolute_difference_in_changes_between_members_as_percent_of_their_mean_size": 25.7}, "LAK against r²SCAN": {"on_each_member's_sign": {"agree": 4, "disagree": 0}, "on_each_pair's_order": {"agree": 6, "disagree": 0}, "mean_difference": 0.219, "mean_absolute_difference_as_percent_of_the_mean_size": 20.0, "mean_absolute_difference_in_changes_between_members_as_percent_of_their_mean_size": 20.7}, "HSE06 against r²SCAN": {"on_each_member's_sign": {"agree": 4, "disagree": 0}, "on_each_pair's_order": {"agree": 6, "disagree": 0}, "mean_difference": 0.027, "mean_absolute_difference_as_percent_of_the_mean_size": 22.1, "mean_absolute_difference_in_changes_between_members_as_percent_of_their_mean_size": 20.0}, "r²SCAN with spin–orbit coupling against r²SCAN": {"on_each_member's_sign": {"agree": 4, "disagree": 0}, "on_each_pair's_order": {"agree": 6, "disagree": 0}, "mean_difference": 0.044, "mean_absolute_difference_as_percent_of_the_mean_size": 16.5, "mean_absolute_difference_in_changes_between_members_as_percent_of_their_mean_size": 18.0}}}, {"quantity": "the mean weak-field Hall coefficient at 295 K, for equal relaxation times, in 1e-10 m³/C", "methods_and_checks": ["Plane-wave PAW DFT, on perfect crystals at zero pressure, some of which may really be disordered, or stable only at another pressure or temperature. The main method is r²SCAN. Every method takes the main one's 0 K lattice. The transport is semiclassical, and the scattering isn't calculated: all states are assumed to have equal times. The mean is a third of the Hall tensor's trace, and is negative for electrons. Our Hall coefficients missed their lab check, which was fixed beforehand for equal paths. In 15 nonmagnetic compounds at room temperature, two of them silicides and none an aluminide, the main method's differed from the measured ones by a median 59%, with one sign wrong, and 5 of 14 elements' signs were wrong too. For equal times the compounds' differed by 57%, with no sign wrong. With the phonons' own scattering they differed by 39%, with no sign wrong, in the 14 that gave a value. Most of the measurements are of films or were read off figures, and three doubtful ones were left out. Other studies of three of our worst misses, which we looked for only afterwards, differ from those used by up to tenfold and lie nearer to ours, so these figures may overstate our errors up to twofold."], "members": [{"member": "KRh2P2 (I4/mmm)", "note": "In HSE06 the program warned of a possible lower state, with a gap or unpaired spins, though true metals can get that warning too. None was searched for. For a field along at least one axis, the Hall coefficient's sign depends on the scattering. In r²SCAN its ρλ differs 19-fold between directions, so a polycrystal's Hall coefficient can lie far from this mean. In LAK and r²SCAN with spin–orbit coupling it conducts so poorly in some direction that the Hall components with the current or the Hall voltage along it, and so their mean, may be numerically unsure.", "r²SCAN": -0.829, "PBEsol": -2.61, "LAK": -0.465, "HSE06": -0.956, "r²SCAN with spin–orbit coupling": -0.628}, {"member": "CaRh2P2 (I4/mmm)", "note": "In HSE06 the program warned of a possible lower state, with a gap or unpaired spins, though true metals can get that warning too. None was searched for. In r²SCAN its bands' parts of the mean Hall coefficient for equal paths nearly cancel, so unequal scattering could change even its sign. In r²SCAN its ρλ differs 2.2-fold between directions, so a polycrystal's Hall coefficient can lie far from this mean. In PBEsol and HSE06 the Hall tensor's terms change sharply with energy, which our row of energies may not resolve, so at 295 K it may be 10% off or more.", "r²SCAN": 1.26, "PBEsol": 1.82, "LAK": 1.3, "HSE06": -2.08, "r²SCAN with spin–orbit coupling": -0.431}, {"member": "SrRh2P2 (I4/mmm)", "note": "In HSE06 the program warned of a possible lower state, with a gap or unpaired spins, though true metals can get that warning too. None was searched for. The mean Hall coefficient's sign depends on the scattering: r²SCAN's for equal paths is the opposite of that for equal times, and so may be wrong.", "r²SCAN": 0.435, "PBEsol": 0.414, "LAK": 0.353, "HSE06": 0.49, "r²SCAN with spin–orbit coupling": 0.492}, {"member": "BaRh2P2 (I4/mmm)", "note": "In HSE06 the program warned of a possible lower state, with a gap or unpaired spins, though true metals can get that warning too. None was searched for. For a field along at least one axis, the Hall coefficient's sign depends on the scattering.", "r²SCAN": -0.057, "PBEsol": -0.014, "LAK": -0.189, "HSE06": -0.011, "r²SCAN with spin–orbit coupling": -0.16}], "agreement": {"margin": 0.05, "all methods": {"on_each_member's_sign": {"agree": 2, "disagree": 1, "too_close_to_tell": 1}, "on_each_pair's_order": {"agree": 3, "disagree": 3}}, "PBEsol against r²SCAN": {"on_each_member's_sign": {"agree": 3, "disagree": 0, "too_close_to_tell": 1}, "on_each_pair's_order": {"agree": 6, "disagree": 0}, "mean_difference": -0.3, "mean_absolute_difference_as_percent_of_the_mean_size": 93.2, "mean_absolute_difference_in_changes_between_members_as_percent_of_their_mean_size": 104.9}, "LAK against r²SCAN": {"on_each_member's_sign": {"agree": 4, "disagree": 0}, "on_each_pair's_order": {"agree": 6, "disagree": 0}, "mean_difference": 0.0475, "mean_absolute_difference_as_percent_of_the_mean_size": 23.9, "mean_absolute_difference_in_changes_between_members_as_percent_of_their_mean_size": 23.8}, "HSE06 against r²SCAN": {"on_each_member's_sign": {"agree": 2, "disagree": 1, "too_close_to_tell": 1}, "on_each_pair's_order": {"agree": 3, "disagree": 3}, "mean_difference": -0.841, "mean_absolute_difference_as_percent_of_the_mean_size": 138.2, "mean_absolute_difference_in_changes_between_members_as_percent_of_their_mean_size": 153.2}, "r²SCAN with spin–orbit coupling against r²SCAN": {"on_each_member's_sign": {"agree": 3, "disagree": 1}, "on_each_pair's_order": {"agree": 4, "disagree": 2}, "mean_difference": -0.384, "mean_absolute_difference_as_percent_of_the_mean_size": 79.5, "mean_absolute_difference_in_changes_between_members_as_percent_of_their_mean_size": 86.3}}}, {"quantity": "the transverse magnetoresistance at 295 K, in 10 T and for a path of 10 nm, in %", "methods_and_checks": ["Plane-wave PAW DFT, on perfect crystals at zero pressure, some of which may really be disordered, or stable only at another pressure or temperature. The main method is r²SCAN. Every method takes the main one's 0 K lattice. The transport is semiclassical, and the scattering isn't calculated: all states are assumed to have equal paths. It's a mean over three axes at right angles, and has no lab check."], "members": [{"member": "KRh2P2 (I4/mmm)", "note": "In HSE06 the program warned of a possible lower state, with a gap or unpaired spins, though true metals can get that warning too. None was searched for.", "r²SCAN": 0.78, "PBEsol": 0.87, "LAK": 0.61, "HSE06": 0.76, "r²SCAN with spin–orbit coupling": 0.66}, {"member": "CaRh2P2 (I4/mmm)", "note": "In HSE06 the program warned of a possible lower state, with a gap or unpaired spins, though true metals can get that warning too. None was searched for.", "r²SCAN": 1.9, "PBEsol": 1.9, "LAK": 1.8, "HSE06": 1.6, "r²SCAN with spin–orbit coupling": 1.5}, {"member": "SrRh2P2 (I4/mmm)", "note": "In HSE06 the program warned of a possible lower state, with a gap or unpaired spins, though true metals can get that warning too. None was searched for.", "r²SCAN": 0.87, "PBEsol": 0.88, "LAK": 0.88, "HSE06": 0.74, "r²SCAN with spin–orbit coupling": 0.73}, {"member": "BaRh2P2 (I4/mmm)", "note": "In HSE06 the program warned of a possible lower state, with a gap or unpaired spins, though true metals can get that warning too. None was searched for.", "r²SCAN": 0.93, "PBEsol": 0.92, "LAK": 0.97, "HSE06": 0.73, "r²SCAN with spin–orbit coupling": 0.76}], "agreement": {"margin": 0.01, "all methods": {"on_each_member's_sign": {"agree": 4, "disagree": 0}, "on_each_pair's_order": {"agree": 3, "disagree": 2, "too_close_to_tell": 1}}, "PBEsol against r²SCAN": {"on_each_member's_sign": {"agree": 4, "disagree": 0}, "on_each_pair's_order": {"agree": 5, "disagree": 0, "too_close_to_tell": 1}, "mean_difference": 0.0225, "mean_absolute_difference_as_percent_of_the_mean_size": 2.5, "mean_absolute_difference_in_changes_between_members_as_percent_of_their_mean_size": 9.1}, "LAK against r²SCAN": {"on_each_member's_sign": {"agree": 4, "disagree": 0}, "on_each_pair's_order": {"agree": 6, "disagree": 0}, "mean_difference": -0.055, "mean_absolute_difference_as_percent_of_the_mean_size": 7.1, "mean_absolute_difference_in_changes_between_members_as_percent_of_their_mean_size": 21.6}, "HSE06 against r²SCAN": {"on_each_member's_sign": {"agree": 4, "disagree": 0}, "on_each_pair's_order": {"agree": 3, "disagree": 2, "too_close_to_tell": 1}, "mean_difference": -0.162, "mean_absolute_difference_as_percent_of_the_mean_size": 14.5, "mean_absolute_difference_in_changes_between_members_as_percent_of_their_mean_size": 26.6}, "r²SCAN with spin–orbit coupling against r²SCAN": {"on_each_member's_sign": {"agree": 4, "disagree": 0}, "on_each_pair's_order": {"agree": 6, "disagree": 0}, "mean_difference": -0.207, "mean_absolute_difference_as_percent_of_the_mean_size": 18.5, "mean_absolute_difference_in_changes_between_members_as_percent_of_their_mean_size": 25.4}}}]}